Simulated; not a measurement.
{"formula": "La2MgPtO6", "space_group": "P2_1/c", "property": "surface energy and band edges", "of": {"face": "(0 0 1)", "terminations": ["2 O, with MgPt at 0.35 Å beneath it as cut", "La2O2, with 2 O at 1.63 Å beneath it as cut"]}, "method": {"name": "r²SCAN on a slab", "program": "dft"}, "notes": ["The cut breaks 19.0 La–O (2.44 to 2.80 Å), 3.2 Mg–O (2.05 Å) and 3.2 Pt–O (2.02 Å) bonds per nm², for the two new faces together.", "The slab's two sides differ, so its energy and stress are their means, and any pair of numbers is in the order of the terminations.", "The slab is bare and stoichiometric. A learned potential (PET-OMat) chose its cut.", "The values leave out spin–orbit coupling.", "The remaining notes are on the crystal's structure and ground state.", "In our tests on compounds of Rh, Ir, Pd, Pt or Au with oxygen or a halogen, the gap in r²SCAN was typically 30 to 50% narrower than HSE06's, which may itself be too wide."], "caution": "Some of these results are doubtful; see the notes after them.", "structure": {"cell": {"a": 5.589, "b": 5.642, "c": 9.692, "beta": 125.23}, "sites": [["La", "4e", 0.2589, 0.0414, 0.7498], ["Mg", "2a", 0, 0, 0], ["Pt", "2d", 0.5, 0, 0.5], ["O", "4e", 0.1695, 0.0187, 0.2519], ["O", "4e", 0.2567, 0.7087, 0.0443], ["O", "4e", 0.3372, 0.2129, 0.0446]], "relaxed_in": "r²SCAN", "starting_structure": "a calculated one from the Open Quantum Materials Database", "slab": {"atoms": 60, "thickness_A": 23.8, "surface_cell": {"a": 5.59, "b": 5.64, "gamma": 90.0}}}, "values": {"mean_surface_energy_J_per_m2": null, "ionisation_energy_eV": null, "electron_affinity_eV": null}, "ground_state": {"method": "r²SCAN", "program": "dft", "energy_above_hull_meV_per_atom": 0, "magnetic_order": "none"}, "notes_on_the_results": {"notes": ["As cut, the slab has an electric field inside, from a polar cut or from charge that passes between its sides, and it wasn't relaxed. Another termination of this face needn't have one. Such a field tilts a slab's levels, and makes its energy depend on its thickness. So its figures are unreliable, and none is given as a value."], "on_the_method": {"known_error": "None applies, since it gives no value."}}, "run_times": {"this_property": ["The learned potential PET-OMat, first guess at the structure, which DFT may not use (20 atoms): 8 s on 4 vCPUs (Intel Xeon).", "The learned potential PET-OMat, screening and relaxations of candidate slabs, 3 runs (at most 128 atoms): from 90 s (1 face) to 7.6 min (14 faces) on 16 vCPUs, summing to 11 min.", "r²SCAN relaxation in a fixed cell, 8 runs (cell with vacuum): from 36 s (40 atoms, 9 k-points, 7 steps) to 1.8 min (120 atoms, 6 k-points, 8 steps) on 16 vCPUs (AMD EPYC), summing to 8.7 min.", "r²SCAN single point, 19 runs: from 14 s (20 atoms, 144 k-points) to 12 min (120 atoms, 50 k-points, cell with vacuum) on 16 vCPUs (AMD EPYC), summing to 34 min.", "r²SCAN single point, 3 runs: from 23 s (20 atoms, 4×4×4 k-mesh) to 61 s (40 atoms, 9 k-points, cell with vacuum) on 4 vCPUs (AMD EPYC), summing to 2.1 min.", "r²SCAN single point with band energies, 4 runs (cell with vacuum): from 89 s (60 atoms, 16 k-points, bands at 28 k-points) to 3.4 min (120 atoms, 12 k-points, bands at 17 k-points) on 16 vCPUs (AMD EPYC), summing to 9.9 min.", "r²SCAN single point with band energies, 2 runs (20 atoms, bands at 1 k-point): 12 s (36 k-points) and 15 s (32 k-points) on 4 vCPUs (AMD EPYC).", "HSE06 single point with band energies (20 atoms, 32 k-points, bands at 1 k-point): 24 s on 16 vCPUs (AMD EPYC).", "HSE06 single point, 2 runs (80 atoms, 6 k-points, cell with vacuum): 2.6 to 2.9 h each on 32 vCPUs (AMD EPYC).", "HSE06 single point, 2 runs (40 atoms, 9 k-points, cell with vacuum): 11 to 25 min each on 16 vCPUs (AMD EPYC).", "Together these used 203 vCPU-hours.", "These runs were for 6 cuts of its faces together."]}}